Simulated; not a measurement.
{"material": "amorphous Si₀.₆B₀.₄O₀.₇₂N₀.₇₂ on GaN", "family": "amorphous insulators on GaN and silicon carbide", "design": {"channel": "GaN", "host": "Si", "guest": "B", "share": 0.4, "nitrogen": 0.5}, "what": "one cell of amorphous Si₀.₆B₀.₄O₀.₇₂N₀.₇₂", "formula": "B22N40O39Si33", "method": "Quenched from the melt with the learned potential PET-MAD, which also gave the vibrations, and relaxed with its cell in r²SCAN (our DFT code). The gap with vibrations is from one snapshot, so its difference from the gap at rest is noisy. A gap is at Γ. It passes over one filled level for every 20 anions, and up to as many empty ones that are spread over fewer than ten atoms. The optical permittivity is from r²SCAN in VASP.", "check_against_measurements": {"summary": "Barriers for holes were compared with 18 photoemission values from three groups, mostly of simple oxides on GaN. A change of insulator within one group's values was 0.63 eV off, against 1.03 eV for predicting no change, but among the metal oxides alone it was hardly better than predicting no change. Barriers for electrons failed the same check (1.6 eV off, no better than no change), and oxynitrides, the interface's own dipole and the other properties are unchecked.", "properties": {"barrier for holes": {"bar": "missed, with an error in a change of 0.63 eV, where 0.5 was allowed and predicting no change gives 1.03", "least_change_taken_as_resolved": "0.65 eV"}}, "failed": {"barrier for electrons": "an error in a change of 1.63 eV, against a bar of 0.50 and 1.60 for predicting no change"}}, "known_limit": "Against 12 measured cases on GaN and SiC, ten of this method's conduction edges were within about 0.8 eV, as often high as low. MgO's was about 3 eV too low, and that of an oxide of Al and Ti 1.5 eV too high. So a change in the barrier for electrons between insulators was no better than predicting none.", "caveats": ["By our own rule, a cell is partly crystallised if its cations' strongest Bragg peak is over half a perfect crystal's. Glassy ones have 0.15 to 0.4 of it, and some lie between.", "The hybrid's gaps of these glasses can miss those of real films by about 2 eV either way. Silica's is 9.9 eV against a measured 8.9 (Afanas'ev and Stesmans, 2000), and MgO's barriers on GaN are 2.3 eV for holes and 0.1 for electrons, against a measured 1.2 and 2.8 (Supardan and colleagues, 2019)."], "quench_ps": 13.8, "partly_crystallised": false, "density_g_cm3": 2.421, "optical_permittivity_zz": 2.901, "gap_ev": {"r2scan": 4.327, "hse06": 5.239, "dielectric_dependent_pbe0": 6.705, "dielectric_dependent_pbe0_with_vibrations": 6.763}, "cations": {"B": {"anions_around": 2.818, "median_bond_angstrom": 1.424}, "Si": {"anions_around": 4.0, "median_bond_angstrom": 1.692}}, "largest_force_left_ev_angstrom": 0.051, "structure_from_learned_potential": {"lattice_angstrom": [[11.737, 0.0, 0.0], [0.0, 11.737, 0.0], [0.0, 0.0, 11.737]], "sites_fractional": [["Si", 0.5909, 0.2315, 0.759], ["N", 0.4459, 0.2238, 0.7064], ["O", 0.8398, 0.3046, 0.2818], ["Si", 0.0898, 0.6605, 0.9967], ["B", 0.0083, 0.1632, 0.6313], ["O", 0.4212, 0.6707, 0.3888], ["O", 0.3305, 0.2843, 0.5062], ["N", 0.6692, 0.9127, 0.3602], ["O", 0.8208, 0.8418, 0.9173], ["N", 0.6955, 0.8427, 0.7211], ["Si", 0.371, 0.5697, 0.3095], ["N", 0.4472, 0.8695, 0.4323], ["Si", 0.6949, 0.1007, 0.568], ["B", 0.0526, 0.349, 0.4973], ["B", 0.7661, 0.9376, 0.6856], ["N", 0.6866, 0.1633, 0.6919], ["Si", 0.943, 0.7479, 0.4161], ["Si", 0.336, 0.068, 0.0311], ["Si", 0.7307, 0.9659, 0.2392], ["N", 0.6406, 0.7022, 0.9041], ["Si", 0.6131, 0.7417, 0.6481], ["Si", 0.8031, 0.1869, 0.3466], ["O", 0.0214, 0.1961, 0.7409], ["N", 0.4392, 0.6078, 0.9492], ["Si", 0.3297, 0.1026, 0.3069], ["Si", 0.3061, 0.8857, 0.4668], ["N", 0.7554, 0.5086, 0.8435], ["Si", 0.5083, 0.2471, 0.0058], ["Si", 0.4297, 0.3629, 0.7371], ["N", 0.2948, 0.8285, 0.6071], ["B", 0.2383, 0.9032, 0.8888], ["N", 0.2294, 0.6123, 0.2634], ["N", 0.4411, 0.519, 0.1926], ["N", 0.8092, 0.7001, 0.3697], ["N", 0.7766, 0.435, 0.4306], ["Si", 0.5424, 0.9816, 0.4054], ["N", 0.3895, 0.4601, 0.6308], ["Si", 0.9643, 0.0349, 0.2537], ["O", 0.1448, 0.2909, 0.912], ["N", 0.362, 0.2101, 0.9907], ["N", 0.7323, 0.2091, 0.4715], ["Si", 0.4133, 0.492, 0.0476], ["O", 0.6065, 0.7251, 0.2773], ["O", 0.8896, 0.4977, 0.2685], ["N", 0.568, 0.1474, 0.0922], ["N", 0.9204, 0.3575, 0.8805], ["O", 0.4432, 0.9807, 0.0257], ["N", 0.9766, 0.4423, 0.5264], ["Si", 0.0566, 0.7577, 0.7969], ["B", 0.5487, 0.6672, 0.9794], ["Si", 0.934, 0.7914, 0.1739], ["N", 0.0208, 0.7534, 0.2888], ["N", 0.02, 0.2332, 0.5289], ["Si", 0.1707, 0.9663, 0.1749], ["B", 0.4152, 0.1135, 0.7023], ["Si", 0.69, 0.3428, 0.5004], ["O", 0.337, 0.3825, 0.8355], ["B", 0.9691, 0.5647, 0.5337], ["B", 0.6058, 0.6521, 0.1891], ["Si", 0.3301, 0.6837, 0.8797], ["N", 0.1213, 0.8581, 0.8863], ["O", 0.1238, 0.7323, 0.6804], ["N", 0.263, 0.2247, 0.3199], ["Si", 0.5823, 0.1672, 0.2353], ["O", 0.65, 0.9352, 0.131], ["N", 0.4837, 0.0861, 0.3124], ["O", 0.5609, 0.6927, 0.091], ["B", 0.4863, 0.754, 0.4416], ["B", 0.8724, 0.8827, 0.821], ["O", 0.2888, 0.43, 0.0332], ["O", 0.9677, 0.1277, 0.1483], ["O", 0.2265, 0.663, 0.9711], ["B", 0.8477, 0.4637, 0.5349], ["B", 0.8437, 0.4348, 0.8705], ["O", 0.4903, 0.777, 0.7009], ["B", 0.6874, 0.6154, 0.8275], ["B", 0.3437, 0.5521, 0.6773], ["N", 0.0229, 0.7772, 0.054], ["N", 0.7828, 0.9812, 0.572], ["O", 0.5832, 0.3111, 0.2557], ["O", 0.2171, 0.7951, 0.4097], ["O", 0.7511, 0.4005, 0.6218], ["O", 0.6227, 0.9503, 0.9191], ["O", 0.0226, 0.6549, 0.4846], ["Si", 0.8004, 0.6016, 0.2526], ["N", 0.9223, 0.1086, 0.3694], ["Si", 0.6825, 0.7694, 0.3872], ["N", 0.5976, 0.7321, 0.5012], ["Si", 0.0147, 0.2504, 0.8694], ["B", 0.2373, 0.7379, 0.6634], ["N", 0.2838, 0.0524, 0.1675], ["Si", 0.4159, 0.3886, 0.5], ["Si", 0.2741, 0.3194, 0.9445], ["O", 0.553, 0.3676, 0.5007], ["O", 0.0905, 0.9889, 0.2855], ["B", 0.8379, 0.4096, 0.3277], ["N", 0.5232, 0.3895, 0.047], ["O", 0.8592, 0.5786, 0.5758], ["B", 0.9035, 0.9653, 0.5451], ["B", 0.0114, 0.0863, 0.0485], ["O", 0.8411, 0.6891, 0.151], ["B", 0.1612, 0.5712, 0.1823], ["Si", 0.1659, 0.7549, 0.2915], ["B", 0.2438, 0.2847, 0.4177], ["O", 0.8357, 0.9813, 0.7729], ["N", 0.3301, 0.8279, 0.8473], ["N", 0.872, 0.9226, 0.2136], ["O", 0.0348, 0.6399, 0.8717], ["Si", 0.5684, 0.432, 0.1849], ["O", 0.3718, 0.4666, 0.398], ["O", 0.1536, 0.3631, 0.4419], ["Si", 0.5769, 0.0067, 0.0386], ["N", 0.6482, 0.6115, 0.7094], ["O", 0.2851, 0.0109, 0.4114], ["O", 0.5784, 0.2088, 0.8939], ["O", 0.2551, 0.0091, 0.9327], ["N", 0.9885, 0.0514, 0.5706], ["Si", 0.3896, 0.8693, 0.716], ["N", 0.6685, 0.5427, 0.2057], ["O", 0.9921, 0.138, 0.9483], ["N", 0.3002, 0.6409, 0.733], ["B", 0.0674, 0.8768, 0.9969], ["O", 0.5734, 0.0479, 0.5218], ["O", 0.2138, 0.8325, 0.1874], ["B", 0.9861, 0.1296, 0.4737], ["O", 0.9409, 0.8138, 0.7568], ["Si", 0.6779, 0.4698, 0.7208], ["N", 0.4045, 0.0062, 0.7089], ["N", 0.5719, 0.3817, 0.7552], ["Si", 0.6871, 0.8387, 0.8717], ["O", 0.0898, 0.559, 0.1008], ["N", 0.0761, 0.9796, 0.0622], ["N", 0.7171, 0.1114, 0.2591], ["O", 0.9346, 0.8667, 0.4853]]}, "structure_after_r2scan": {"lattice_angstrom": [[11.852, 0.187, -0.147], [0.187, 11.465, -0.089], [-0.147, -0.089, 11.86]], "sites_fractional": [["Si", 0.5892, 0.2288, 0.7646], ["N", 0.4475, 0.2251, 0.7069], ["O", 0.8143, 0.3043, 0.2833], ["Si", 0.1023, 0.6554, 0.9955], ["B", 0.0103, 0.1659, 0.6274], ["O", 0.4225, 0.6651, 0.4007], ["O", 0.3518, 0.2766, 0.499], ["N", 0.6646, 0.9081, 0.358], ["O", 0.8112, 0.8564, 0.9216], ["N", 0.6938, 0.849, 0.723], ["Si", 0.3767, 0.5694, 0.3108], ["N", 0.4451, 0.8698, 0.436], ["Si", 0.6923, 0.0984, 0.5712], ["B", 0.0663, 0.3505, 0.5035], ["B", 0.7735, 0.9331, 0.6842], ["N", 0.6838, 0.1557, 0.6981], ["Si", 0.9436, 0.7493, 0.4055], ["Si", 0.3299, 0.069, 0.0323], ["Si", 0.7262, 0.9595, 0.2396], ["N", 0.6349, 0.7118, 0.9027], ["Si", 0.6122, 0.7462, 0.649], ["Si", 0.7933, 0.1841, 0.3511], ["O", 0.0247, 0.1995, 0.7371], ["N", 0.4438, 0.6136, 0.9501], ["Si", 0.3234, 0.1037, 0.3049], ["Si", 0.3034, 0.8858, 0.4648], ["N", 0.7503, 0.5124, 0.8511], ["Si", 0.5062, 0.2454, 0.0062], ["Si", 0.4288, 0.3671, 0.7372], ["N", 0.2884, 0.8265, 0.6023], ["B", 0.2305, 0.9074, 0.8853], ["N", 0.2349, 0.6082, 0.2623], ["N", 0.449, 0.5286, 0.1926], ["N", 0.8104, 0.6987, 0.3621], ["N", 0.7911, 0.4318, 0.4451], ["Si", 0.5388, 0.9806, 0.4053], ["N", 0.3903, 0.4616, 0.6265], ["Si", 0.9578, 0.0367, 0.2481], ["O", 0.1484, 0.2987, 0.907], ["N", 0.3611, 0.2117, 0.99], ["N", 0.7333, 0.2069, 0.4791], ["Si", 0.4182, 0.4993, 0.0477], ["O", 0.5975, 0.7146, 0.2844], ["O", 0.8911, 0.4894, 0.2761], ["N", 0.5613, 0.1446, 0.0958], ["N", 0.9265, 0.3663, 0.8784], ["O", 0.436, 0.975, 0.0318], ["N", 0.9931, 0.4492, 0.5341], ["Si", 0.0584, 0.7465, 0.7982], ["B", 0.5511, 0.6734, 0.9802], ["Si", 0.9345, 0.7863, 0.1654], ["N", 0.0211, 0.7494, 0.2819], ["N", 0.0267, 0.2348, 0.5256], ["Si", 0.1658, 0.967, 0.1722], ["B", 0.4072, 0.1176, 0.6961], ["Si", 0.7006, 0.3466, 0.5148], ["O", 0.3354, 0.3878, 0.8322], ["B", 0.9813, 0.575, 0.5375], ["B", 0.6032, 0.6462, 0.1912], ["Si", 0.331, 0.688, 0.8796], ["N", 0.1161, 0.8581, 0.8827], ["O", 0.1173, 0.739, 0.6774], ["N", 0.2549, 0.2293, 0.3202], ["Si", 0.5739, 0.1646, 0.238], ["O", 0.6461, 0.9274, 0.1304], ["N", 0.4771, 0.0841, 0.3111], ["O", 0.5715, 0.6929, 0.0909], ["B", 0.4879, 0.7526, 0.4463], ["B", 0.871, 0.8673, 0.8258], ["O", 0.2949, 0.4388, 0.0302], ["O", 0.9562, 0.1285, 0.1417], ["O", 0.2373, 0.6716, 0.9785], ["B", 0.8708, 0.4745, 0.5304], ["B", 0.8445, 0.4418, 0.8735], ["O", 0.4884, 0.7833, 0.6964], ["B", 0.6839, 0.6217, 0.8295], ["B", 0.3408, 0.5542, 0.6747], ["N", 0.0221, 0.7718, 0.0464], ["N", 0.7828, 0.9759, 0.572], ["O", 0.5741, 0.3102, 0.2593], ["O", 0.2172, 0.7941, 0.4046], ["O", 0.7469, 0.3933, 0.6393], ["O", 0.6107, 0.9597, 0.9189], ["O", 0.0274, 0.6598, 0.4785], ["Si", 0.804, 0.5966, 0.2465], ["N", 0.9192, 0.1112, 0.3659], ["Si", 0.681, 0.7632, 0.3877], ["N", 0.6017, 0.7317, 0.5032], ["Si", 0.0204, 0.2555, 0.865], ["B", 0.2294, 0.7411, 0.6603], ["N", 0.276, 0.0548, 0.1654], ["Si", 0.4274, 0.3886, 0.4982], ["Si", 0.2764, 0.3261, 0.9406], ["O", 0.564, 0.3772, 0.504], ["O", 0.086, 0.9925, 0.2799], ["B", 0.835, 0.4064, 0.3352], ["N", 0.5239, 0.3894, 0.0488], ["O", 0.8708, 0.5883, 0.5779], ["B", 0.9012, 0.9666, 0.5417], ["B", 0.0076, 0.09, 0.0451], ["O", 0.8457, 0.6798, 0.1453], ["B", 0.1728, 0.5609, 0.1788], ["Si", 0.165, 0.7522, 0.2874], ["B", 0.2545, 0.2857, 0.4222], ["O", 0.8585, 0.9642, 0.7617], ["N", 0.3246, 0.8332, 0.8424], ["N", 0.8681, 0.9199, 0.2104], ["O", 0.063, 0.6223, 0.8679], ["Si", 0.5713, 0.43, 0.1852], ["O", 0.3799, 0.458, 0.3902], ["O", 0.1703, 0.366, 0.4624], ["Si", 0.5682, 0.0026, 0.0428], ["N", 0.6463, 0.614, 0.7115], ["O", 0.2805, 0.0124, 0.4065], ["O", 0.5756, 0.2042, 0.8971], ["O", 0.2461, 0.0141, 0.9338], ["N", 0.9833, 0.0541, 0.5669], ["Si", 0.3807, 0.8705, 0.712], ["N", 0.6737, 0.5362, 0.2041], ["O", 0.9984, 0.1463, 0.9467], ["N", 0.2953, 0.6425, 0.7341], ["B", 0.0643, 0.8745, 0.9925], ["O", 0.5718, 0.05, 0.5204], ["O", 0.2102, 0.8297, 0.1853], ["B", 0.9844, 0.1315, 0.4704], ["O", 0.9276, 0.7729, 0.781], ["Si", 0.6734, 0.4685, 0.7286], ["N", 0.3847, 0.0106, 0.6981], ["N", 0.5679, 0.3838, 0.7646], ["Si", 0.6804, 0.8478, 0.8715], ["O", 0.1006, 0.5529, 0.097], ["N", 0.0709, 0.9783, 0.0599], ["N", 0.7082, 0.1071, 0.264], ["O", 0.9342, 0.8702, 0.4757]]}, "run_times": ["r²SCAN and HSE06 on the channel's crystal in our DFT code (4 atoms): 11 s on 16 vCPUs (Intel Xeon).", "melt, quench and vibrations of the glass with PET-MAD, 6 runs (134 atoms): 2,565 to 3,136 s each on 4 vCPUs (AMD EPYC).", "r²SCAN relaxation of the glass in our DFT code, 6 runs (134 atoms): 119 to 272 s each on 16 vCPUs (AMD EPYC).", "levels of the glass in our DFT code, once with HSE06 and twice with dielectric-dependent PBE0, 6 runs (134 atoms): 158 to 208 s each on 16 vCPUs (AMD EPYC).", "melt and quench of the insulator on the channel with PET-MAD, 10 runs (314 atoms): 810 to 2,029 s each on 16 vCPUs (AMD EPYC, Intel Xeon).", "r²SCAN relaxation of the stack in our DFT code, 10 runs (404 atoms): 629 to 1,217 s each on 16 vCPUs (Intel Xeon)."]}